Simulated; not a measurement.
{"formula": "Hf2Pt9Sn", "space_group": "P4/mmm", "property": "plasma frequency and Fermi velocity", "method": {"name": "r²SCAN", "program": "The DFT code and BoltzTraP2 26.3.1", "known_error": "In our tests on 28 metals, its plasma frequencies missed the measured ones by 13% in the median and were mostly too high, most of all in the magnets Fe and FeSn, at 1.7 and 2.6 times the measured."}, "notes": ["BoltzTraP2 interpolated the bands from 115 irreducible k-points. The sums over the Fermi surface are at 300 K, without spin–orbit coupling. The plasma frequency is Drude's, unscreened. All electrons are taken to have one mean free path λ, which isn't calculated. Correlations that make electrons heavier are left out."], "structure": {"cell": {"a": 4.011, "c": 12.06}, "sites": [["Hf", "2g", 0, 0, 0.3338], ["Pt", "1c", 0.5, 0.5, 0], ["Pt", "2e", 0, 0.5, 0.5], ["Pt", "2h", 0.5, 0.5, 0.3346], ["Pt", "4i", 0, 0.5, 0.1713], ["Sn", "1a", 0, 0, 0]], "relaxed_in": "r²SCAN", "starting_structure": "a calculated one from the Alexandria database"}, "values": {"plasma_frequency_eV": 1.7, "rms_fermi_velocity_1e5_m_per_s": 2.92, "resistivity_times_mean_free_path_1e-16_ohm_m2": 55.5, "lowest_plasma_frequency_eV": 1.36, "highest_plasma_frequency_eV": 1.84, "resistivity_times_mean_free_path_along_best_axis_1e-16_ohm_m2": 48.1, "resistivity_times_mean_free_path_along_worst_axis_1e-16_ohm_m2": 80.0}, "ground_state": {"method": "r²SCAN", "program": "dft", "energy_above_hull_meV_per_atom": 0, "magnetic_order": "none"}, "notes_on_the_results": {"notes": ["The plasma frequency is 1.84 eV in the ab plane and 1.36 along c, with a root mean square of 1.70. On their own k-mesh, these sums have 0.21 states per eV and atom at the Fermi level.", "The resistivity times λ is 48.1 × 10⁻¹⁶ Ω m² in the ab plane and 80.0 along c, with a harmonic mean of 55.5."]}, "run_times": {"this_property": ["r²SCAN single point with band energies (12 atoms, 256 k-points, bands at 50 k-points): 25 s on 4 vCPUs (AMD EPYC).", "r²SCAN single point with band energies, 2 runs (12 atoms, 256 k-points): 13 s (bands at 115 k-points) and 28 s (bands at 320 k-points) on 16 vCPUs (AMD EPYC).", "BoltzTraP2, band interpolation and Boltzmann transport, 2 runs (12 atoms, 8 bands): 4 s (50 irreducible k-points) and 4 s (115 irreducible k-points) on 4 vCPUs (AMD EPYC).", "Together these used 13 vCPU-minutes."]}}